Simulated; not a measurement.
{"formula": "Hf2TiInN", "space_group": "P4/mmm", "property": "relaxed structure and formation energy", "method": {"name": "r²SCAN", "program": "dft", "known_error": "On compounds other than oxides and halides in our tests, it missed measured formation enthalpies by 0.06 eV per atom and volumes by 1.6% on average. Its competing phases and elements may have used any of our builds. Put on one zero, their energies agreed within 0.13 meV per atom in nine of ten, but about one magnetic run in fifty ended in another state."}, "notes": ["A learned potential took the relaxation's first steps, and DFT finished it. No distortion of lower symmetry was looked for, except any that an order of spins or orbitals brings, so the crystal may be unstable against one.", "The values with spin–orbit coupling rest on a further run, with no atom moved and the spins started along c. All the others leave it out.", "The hull is built from a list of measured and predicted phases of these elements, in the same method. Most of those were relaxed by a learned potential and then loosely by DFT, which in a few left the potential's cell as it was.", "In our tests the cohesive energies of 22 transition metals missed by 0.4 eV per atom on average, and a compound carries its elements' errors in proportion.", "The states at the Fermi level are averaged over about 0.1 eV.", "Our list of phases has no other structure of this formula, so none was compared.", "r²SCAN can give a metal moments that are too large, or that the real one lacks, and can choose the wrong order."], "values": {"formation_energy_eV_per_atom": -0.902, "energy_above_hull_meV_per_atom": 75, "cohesive_energy_eV_per_atom": 5.82, "band_gap_eV": 0.0, "states_at_fermi_level_per_eV_per_atom": 0.32, "unenhanced_sommerfeld_coefficient_mJ_per_K2_per_mol_of_atoms": 0.75, "density_g_per_cm3": 10.63, "volume_Å3_per_atom": 16.67, "magnetic_order": "antiferromagnetic", "kind_of_order_is_decided_in_this_method": true, "net_moment_μB_per_formula_unit": 0.0, "formation_energy_with_spin_orbit_eV_per_atom": -0.903, "band_gap_with_spin_orbit_eV": 0.0, "states_at_fermi_level_with_spin_orbit_per_eV_per_atom": 0.32, "dimensions_of_bonding": 3, "is_polar": false, "nearest_neighbours_Å": {"Ti–N": 2.05, "Hf–N": 2.26, "Hf–In": 3.05}, "neighbours": {"Hf": "2 N at 2.26 Å (180° apart), 4 Ti at 3.05 Å, 4 In at 3.05 Å and 4 Hf at 3.19 Å", "Ti": "2 N at 2.05 Å (180° apart), 8 Hf at 3.05 Å and 4 In at 3.19 Å", "In": "8 Hf at 3.05 Å and 4 Ti at 3.19 Å [cuboctahedron]", "N": "2 Ti at 2.05 Å (180° apart) and 4 Hf at 2.26 Å [NTi₂Hf₄ octahedron]"}, "lowest_mixture_of_other_formulas": [{"formula": "Hf3InN", "space_group": "Cmcm", "share_of_atoms": 0.667, "formation_energy_eV_per_atom": -0.962, "structure_is_by_analogy": true}, {"formula": "Ti3InN", "space_group": "Cmcm", "share_of_atoms": 0.333, "formation_energy_eV_per_atom": -1.004, "structure_is_from": "OQMD"}], "energy_above_that_mixture_meV_per_atom": 75}, "structure": {"cell": {"a": 4.513, "c": 4.092}, "sites": [["Hf", "2e", 0, 0.5, 0.5], ["Ti", "1a", 0, 0, 0], ["In", "1c", 0.5, 0.5, 0], ["N", "1b", 0, 0, 0.5]], "relaxed_in": "r²SCAN", "before_relaxation": {"source": "a calculated one from the Alexandria database", "space_group": "P4/mmm", "cell": {"a": 4.526, "c": 4.11}, "sites": [["Hf", "2e", 0, 0.5, 0.5], ["Ti", "1a", 0, 0, 0], ["In", "1c", 0.5, 0.5, 0], ["N", "1b", 0, 0, 0.5]]}}, "notes_on_the_results": {"notes": ["The formation energy is relative to hcp Hf, ω-Ti (lower in r²SCAN than its usual form), tetragonal In and N₂ molecules."]}, "run_times": {"relaxation_and_ground_state": ["The learned potential PET-MAD, first guess at the structure, which DFT may not use (5 atoms): 14 s on 4 vCPUs (AMD EPYC).", "r²SCAN single point, 10 runs: from 6 s (5 atoms, 108 k-points, spin-polarised) to 34 s (5 atoms, 1,024 k-points, spin-polarised) on 4 vCPUs (AMD EPYC), summing to 2.8 min.", "r²SCAN relaxation (5 atoms, 432 k-points, spin-polarised, 4 steps): 17 s on 4 vCPUs (AMD EPYC).", "r²SCAN relaxation (10 atoms, 216 k-points, spin-polarised, 5 steps): 19 s on 16 vCPUs (AMD EPYC).", "r²SCAN single point with band energies (10 atoms, 512 k-points, bands at 144 k-points, spin-polarised): 23 s on 16 vCPUs (AMD EPYC).", "r²SCAN single point with density of states (10 atoms, 128 k-points, 1,024-point k-mesh for the density of states, spin-polarised): 15 s on 16 vCPUs (AMD EPYC).", "r²SCAN+SOC single point with density of states (10 atoms, 128 k-points, 1,024-point k-mesh for the density of states): 38 s on 16 vCPUs (AMD EPYC).", "Together these used 39 vCPU-minutes."]}}